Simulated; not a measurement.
{"material": "amorphous Hf₇₄Al₁₈La₈ oxide", "nominal_atomic_percent": {"Al": 6.27, "Hf": 25.78, "La": 2.79, "O": 65.16}, "how_its_cells_were_made": "The learned potential PET-MAD-S 1.6 cooled 6 melts of about 100 atoms (starting temperature 4200 to 4500 K) at 92 to 280 K/ps, with its pressure corrected to DFT's, to 45% of their starting temperature, and then to 300 K in a few ps. VASP, in r²SCAN+rVV10 without spin, then relaxed each glass's atoms and volume at 0 K. Springs kept the hot anions from pairing. So fast a quench leaves more disorder than a real glass has, and the composition may really crystallise or unmix.", "cell": "Number 1 of 6. One cell's values scatter about the glass's.", "atoms_in_the_cell": {"Al": 7, "Hf": 26, "La": 3, "O": 67}, "structure": {"method": "A learned potential's quench, last relaxed in r²SCAN+rVV10 by our DFT code.", "cubic_cell_side_angstrom": 10.922, "positions_angstrom": {"Al": [[10.86, 5.55, 7.23], [3.54, 0.35, 2.83], [1.29, 1.99, 4.12], [3.95, 0.06, 10.71], [2.87, 9.64, 8.21], [10.0, 3.33, 0.97], [5.43, 3.02, 2.37]], "Hf": [[6.14, 6.97, 1.32], [8.66, 2.05, 3.73], [5.36, 4.61, 10.22], [5.3, 0.95, 7.66], [4.8, 8.9, 5.17], [8.21, 7.73, 3.71], [8.37, 10.28, 1.69], [2.29, 5.49, 9.14], [3.73, 6.1, 3.98], [8.5, 7.32, 6.77], [0.01, 8.26, 9.7], [0.33, 10.1, 3.47], [0.28, 0.38, 10.77], [10.6, 4.56, 4.09], [8.14, 0.2, 9.27], [10.62, 3.01, 9.06], [5.41, 8.43, 8.88], [7.81, 3.25, 7.04], [8.77, 5.79, 9.68], [6.84, 4.83, 4.17], [2.42, 3.52, 6.18], [1.36, 8.0, 6.24], [5.33, 5.61, 6.99], [10.71, 0.54, 6.67], [2.75, 1.96, 8.96], [7.71, 10.56, 5.42]], "La": [[0.2, 6.99, 1.88], [2.52, 3.81, 1.55], [3.17, 8.16, 1.02]], "O": [[6.46, 4.43, 8.44], [0.55, 4.53, 5.92], [3.61, 5.05, 5.91], [7.38, 6.08, 2.69], [1.66, 6.85, 10.41], [4.7, 7.48, 2.79], [8.81, 8.8, 5.52], [9.53, 1.49, 9.94], [1.51, 8.78, 2.76], [7.09, 1.78, 8.27], [7.84, 6.33, 5.22], [9.77, 2.49, 7.3], [1.06, 9.38, 0.06], [0.73, 9.82, 5.56], [3.95, 10.29, 4.18], [8.95, 5.17, 7.53], [4.03, 10.38, 1.4], [7.73, 0.2, 3.36], [3.23, 0.32, 7.73], [1.24, 8.99, 8.08], [6.65, 8.94, 4.44], [9.83, 6.97, 10.92], [6.58, 7.25, 7.66], [4.02, 2.01, 2.52], [0.01, 4.52, 1.97], [4.47, 5.89, 0.58], [10.66, 2.56, 3.68], [7.6, 1.72, 5.68], [1.77, 0.68, 3.1], [2.15, 3.53, 4.08], [1.66, 3.54, 8.13], [10.37, 0.09, 1.68], [9.7, 8.92, 2.91], [3.26, 3.84, 10.07], [2.31, 5.94, 2.54], [0.06, 5.15, 8.99], [5.35, 6.67, 5.22], [3.99, 8.65, 7.24], [6.82, 2.95, 3.37], [9.97, 6.39, 3.7], [0.56, 2.65, 0.12], [4.25, 6.05, 8.72], [5.59, 8.23, 10.8], [7.4, 10.9, 0.16], [5.63, 3.32, 0.7], [2.36, 0.87, 10.67], [6.3, 4.14, 5.98], [0.77, 1.13, 8.63], [9.3, 7.56, 8.6], [4.92, 4.59, 3.2], [1.7, 6.35, 7.46], [8.76, 3.98, 4.66], [9.27, 4.01, 10.41], [3.67, 9.46, 9.75], [6.31, 10.14, 8.66], [2.85, 7.68, 4.99], [8.86, 2.38, 1.81], [4.01, 2.61, 7.28], [9.81, 0.49, 4.84], [8.94, 10.7, 7.31], [10.54, 7.02, 6.28], [4.66, 1.25, 9.62], [9.78, 9.91, 9.92], [1.37, 1.7, 5.85], [7.03, 5.86, 10.69], [5.79, 10.56, 6.18], [7.46, 8.49, 1.87]]}}, "density": {"method": "The volume that VASP's r²SCAN+rVV10 gave after the learned potential's quench.", "known_error": "It was 4% from the measured density (root mean square) in 45 oxide glasses and dense films.", "g_per_cm3": 8.05}, "thermal_conductivity": {"method": "Calculated by the harmonic theory of Allen and Feldman, in r²SCAN+rVV10 without spin, by our plane-wave PAW DFT code. That relaxed the cell's atoms again at its volume, to 0.003 eV/Å, and found its force constants by perturbation theory, at 500 eV and Γ. They were interpolated to 4×4×4 wavevectors, with the long-ranged forces of the Born charges. A mode's diffusivity sums its couplings to the others by the heat flux, and we gave that sum's delta function a Gaussian's standard deviation of 1.1 meV, which is four spacings of the lower half of the modes. The modes have Bose–Einstein statistics, and the structure is frozen at every temperature. Anharmonicity, the long free paths of sound waves, any electrons' heat and a film's interfaces are left out.", "known_error": "It usually reads low, and it failed its check on films. For about 55 bulk oxide glasses at room temperature, it gave a median 0.8 of the measured value, and 0.65 to 1.1 for eight in ten. About a quarter of those were measured as diffusivities, which we multiplied by our own heat capacities. For 19 oxide and nitride films the median was 0.8 too, but that range was 0.5 to 1.6, and it predicted the changes between one laboratory's films no better than assuming none. In–Zn and In–Ga–Zn oxides read 0.45 to 0.75, and no oxide of Hf or Zr could be checked. Other temperatures are nearly unchecked, and the cold values can be much lower still, as Si₃N₄'s was at 100 K.", "at_300_k_w_per_m_k": 0.808, "along_x_y_and_z_at_300_k_w_per_m_k": [0.769, 0.804, 0.851], "by_temperature_w_per_m_k": {"100 K": 0.389, "150 K": 0.543, "200 K": 0.661, "250 K": 0.746, "300 K": 0.808, "400 K": 0.885, "500 K": 0.928, "600 K": 0.954}}, "dielectric_response": {"method": "Perturbation theory in r²SCAN+rVV10 by our DFT code, on a shifted 2×2×2 mesh, with the ions' part from the harmonic modes at Γ. One soft mode can dominate that part in a cell.", "known_error": "These weren't themselves checked against measurements. In 356 oxide cells both constants were a median 2% above those of a method in VASP, whose static constant erred by about 25% against measured oxides. That one was 1.6 to 1.8 times too high for five of nine films with much La or Zr, and only 0.4 to 0.6 of the four highest measured constants, those of Nb₂O₅, SrTa₂O₆, LaLuO₃ and a bismuth borate.", "electronic_dielectric_constant": 4.07, "static_dielectric_constant": 18.5, "mean_born_charges_e": {"Al": 2.83, "Hf": 4.92, "La": 4.23, "O": -2.4}}, "notes_on_the_results": {"remarks": ["1 of the 6 melts showed Bragg peaks at first, and ended amorphous only when cooled again, faster."]}, "run_times": ["r²SCAN+rVV10 relaxation, perturbation theory with a field and Allen–Feldman sums in our DFT code (103 atoms): 806 s on 16 vCPUs (AMD EPYC)."]}